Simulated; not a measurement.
{"formula": "VNiP2", "space_group": "Pnma", "property": "plasma frequency and Fermi velocity", "method": {"name": "r²SCAN", "program": "The DFT code and BoltzTraP2 26.3.1", "known_error": "In our tests on 28 metals, its plasma frequencies missed the measured ones by 13% in the median and were mostly too high, most of all in the magnets Fe and FeSn, at 1.7 and 2.6 times the measured."}, "notes": ["BoltzTraP2 interpolated the bands from 1215 irreducible k-points. The sums over the Fermi surface are at 300 K, without spin–orbit coupling. The plasma frequency is Drude's, unscreened. All electrons are taken to have one mean free path λ, which isn't calculated. Correlations that make electrons heavier are left out."], "structure": {"cell": {"a": 5.202, "b": 3.204, "c": 11.737}, "sites": [["V", "4c", 0.0117, 0.25, 0.1693], ["Ni", "4c", 0.0104, 0.25, 0.4126], ["P", "4c", 0.1524, 0.25, 0.6983], ["P", "4c", 0.1799, 0.25, 0.9634]], "relaxed_in": "r²SCAN", "starting_structure": "a calculated one from the Alexandria database"}, "values": {"plasma_frequency_eV": 2.86, "rms_fermi_velocity_1e5_m_per_s": 3.48, "resistivity_times_mean_free_path_1e-16_ohm_m2": 22.6, "lowest_plasma_frequency_eV": 2.38, "highest_plasma_frequency_eV": 3.21, "resistivity_times_mean_free_path_along_best_axis_1e-16_ohm_m2": 18.6, "resistivity_times_mean_free_path_along_worst_axis_1e-16_ohm_m2": 32.1}, "ground_state": {"method": "r²SCAN", "program": "dft", "energy_above_hull_meV_per_atom": 5, "magnetic_order": "none"}, "notes_on_the_results": {"notes": ["The plasma frequency is 3.21 eV along b, 2.93 along a and 2.38 along c, with a root mean square of 2.86. On their own k-mesh, these sums have 0.32 states per eV and atom at the Fermi level.", "The resistivity times λ is 18.6 × 10⁻¹⁶ Ω m² along b, 20.8 along a and 32.1 along c, with a harmonic mean of 22.6."]}, "run_times": {"this_property": ["r²SCAN single point with band energies, 8 runs (16 atoms, 240 k-points): from 11 s (bands at 80 k-points) to 34 s (bands at 320 k-points) on 16 vCPUs (AMD EPYC), summing to 2.9 min.", "BoltzTraP2, band interpolation and Boltzmann transport, 4 runs (16 atoms): from 3 s (6 bands, 80 irreducible k-points) to 9 s (8 bands, 1,215 irreducible k-points) on 4 vCPUs (AMD EPYC), summing to 19 s.", "Together these used 48 vCPU-minutes."]}}